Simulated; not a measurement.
{"formula": "Mg3Ni2PtIn3", "space_group": "P-62m", "property": "electric field gradients and quadrupole couplings", "method": {"name": "r²SCAN", "program": "our DFT code", "known_error": "These runs use's own PAW data, which differ from the ground state's."}, "notes": ["The gradients are for atoms at rest. Vzz is the tensor's principal value of largest size. A coupling is the size of eQVzz/h, for the isotope's tabulated quadrupole moment Q (Stone, IAEA, INDC(NDS)-0833, 2021).", "Spin–orbit coupling is left out, which can move the gradients at and beside Pt and In. In our tests it moved some heavy elements' by next to nothing, and Bi's in Bi₂Se₃ by over half.", "We haven't compared a gradient at Pt with measurement, so the known error doesn't cover it."], "caution": "Some of these results are doubtful; see the notes after them.", "structure": {"cell": {"a": 7.503, "c": 3.188}, "sites": [["Mg", "3f", 0.2792, 0, 0], ["Ni", "2c", "1/3", "2/3", 0], ["Pt", "1b", 0, 0, 0.5], ["In", "3g", 0.613, 0, 0.5]], "relaxed_in": "r²SCAN", "starting_structure": "a calculated one from the Alexandria database"}, "values": {"sites": {"Mg": {"Vzz_1e21_V_per_m2": -1.41, "asymmetry": 0.31, "isotope": "25Mg", "quadrupole_coupling_size_MHz": 6.81, "highest_NQR_line_MHz": 2.0}, "Ni": {"Vzz_1e21_V_per_m2": 1.61, "asymmetry": 0.0, "isotope": "61Ni", "quadrupole_coupling_size_MHz": 6.3, "highest_NQR_line_MHz": 3.15}, "Pt": {"Vzz_1e21_V_per_m2": 11.5, "asymmetry": 0.0, "Vzz_axis": "along c"}, "In": {"Vzz_1e21_V_per_m2": 4.59, "asymmetry": 0.33, "isotope": "115In", "quadrupole_coupling_size_MHz": 85.7, "highest_NQR_line_MHz": 14.1}}}, "ground_state": {"method": "r²SCAN", "program": "our DFT code", "energy_above_hull_meV_per_atom": 101, "magnetic_order": "none"}, "notes_on_the_results": {"notes": ["By Löwdin's projections in our DFT code, Pt's d orbitals hold 9.37 electrons, and dxy + dx²−y² − (dxz + dyz)/2 − dz² is −0.04, with z along the axis of Vzz. These counts move charge from anions to cations, so they compare only between sites with like neighbours, and to about 0.03 electron. A positive imbalance makes Vzz more positive, but uneven p orbitals, which aren't counted, often outweigh it.", "The gradient at Pt is what is left of large parts that cancel.", "The gradient at Ni is less sure than the known error says. In our repeats of gradients over 0.3 × 10²¹ V/m² that passed our other checks, our DFT code's and VASP's sizes differed by over a quarter at 17 of 48 sites of Ni, against 4% of the sites of most other elements.", "At Mg, Ni and In, a coarser mesh of k-points may change the gradient by up to a quarter, or by 0.04 × 10²¹ V/m² where it is small."]}, "run_times": {"this_property": ["Our DFT code, r²SCAN single point with electric field gradients (9 atoms, 3,146 k-points): 84 s on 4 vCPUs (Intel Xeon).", "Our DFT code, r²SCAN single point with electric field gradients on a coarser k-mesh as a check (9 atoms, 1,620 k-points): 96 s on 4 vCPUs (Intel Xeon).", "Our DFT code, r²SCAN single point (9 atoms, 784 k-points): 69 s on 4 vCPUs (Intel Xeon).", "Together these used 17 vCPU-minutes."]}}